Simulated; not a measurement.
{"formula": "Dy5Ge3C", "space_group": "P6_3/mcm", "property": "orbital make-up of the electronic states", "method": {"name": "r²SCAN, with Löwdin's projections of the states", "program": "our DFT code", "known_error": "In our tests on 61 crystals, our DFT code and VASP agreed within 0.05 eV on a centre and 1 point on a share nine times in ten, but another choice of orbitals often changes a share by 10 to 60% of itself, and typically moves a centre by 0.1 eV, or by 0.3 for an early metal's d and 0.7 for a metal's p."}, "notes": ["Our DFT code projects the states on free atoms' orbitals, made orthogonal by Löwdin's method, and our own script averages over energy, so counts and shares are approximate.", "A shell's centre is the mean energy of the middle 80% of its filled states, over all its element's atoms, and its marks are the means around their 10% and 90% points. Its count includes its share of the bonds, so a formally empty shell has one too.", "Energies are from the Fermi level, and states are counted down to −17 eV. A shell may have gaps between its marks, so its centre is a mean and needn't be a level. Weight in a distant band can pull a mark far out, and the centre too.", "Densities of states are of both spins, and are converged to about 5%, except beside narrow peaks and in dips. Those at the Fermi level are averaged over about 0.1 eV, so beside a steep edge they take in its tail.", "The rest of the states lies in shells that aren't named, such as most elements' outer s, or in no orbital, as between the atoms. Most metals' empty p shells aren't projected on, so their neighbours' counts and shares take in part of that weight.", "The d shell of Dy is wide enough to take in part of the neighbours' states, so its weight in the filled states and at the Fermi level can be too high.", "The remaining notes are on the crystal's structure and ground state.", "Dy is calculated as trivalent, with its 4f electrons held in the core, so their moment and levels are left out. Its PAW file is pslibrary's, regenerated with an added f projector that was set by agreement with VASP."], "structure": {"cell": {"a": 8.452, "c": 6.493}, "sites": [["Dy", "4d", "1/3", "2/3", 0], ["Dy", "6g", 0.2204, 0, 0.25], ["Ge", "6g", 0.5894, 0, 0.25], ["C", "2b", 0, 0, 0]], "relaxed_in": "r²SCAN", "starting_structure": "a calculated one from the Materials Project"}, "values": {"filled_shells": {"Dy 5d": {"electrons_per_atom": 2.0, "centre_eV": null, "lower_mark_eV": null, "upper_mark_eV": -0.4}, "Ge 4s": {"electrons_per_atom": 1.4, "centre_eV": -8.03, "lower_mark_eV": -8.7, "upper_mark_eV": -6.3}, "Ge 4p": {"electrons_per_atom": 3.2, "centre_eV": -1.79, "lower_mark_eV": -3.4, "upper_mark_eV": -0.5}, "C 2p": {"electrons_per_atom": 3.2, "centre_eV": -1.69, "lower_mark_eV": -3.1, "upper_mark_eV": -0.6}}, "states_at_the_fermi_level_per_eV_per_atom": 0.73, "mean_states_per_eV_per_atom_in_ranges_from_the_fermi_level": {"−1.5 to 0 eV": 0.68, "−0.3 to 0 eV": 0.67, "0 to 0.3 eV": 0.37, "0 to 1.5 eV": 0.44}, "shares_at_the_fermi_level_percent": {"Dy 5d": 53, "Ge 4p": 31, "C 2p": 12, "the rest": 3}, "states_at_the_fermi_level_per_eV_per_atom_of_its_element": {"Dy 5d": 0.7, "Ge 4s": 0.007, "Ge 4p": 0.69, "C 2p": 0.79}}, "ground_state": {"method": "r²SCAN", "program": "our DFT code", "energy_above_hull_meV_per_atom": 29, "magnetic_order_without_4f_moments": "none"}, "notes_on_the_results": {"notes": ["Part of Dy 5d lies far down, among the s bands, which pull its lower mark down to −7.6 eV, and can pull its centre too, which comes out at −2.27 eV, so neither is given as a value.", "Within 1.5 eV of the Fermi level the density of states, per eV and atom and averaged over about 0.1 eV, is highest (1.03) at −1.20 eV. It stays above half of that from −2.33 to −0.58 eV, which reaches beyond those 1.5 eV. Within 1.5 eV of the Fermi level it is lowest (0.12) at +0.25 eV."]}, "run_times": {"this_property": ["Our DFT code, r²SCAN single point with density of states (18 atoms, 150 k-points, 810-point k-mesh for the density of states): 39 s on 16 vCPUs (AMD EPYC)."]}}